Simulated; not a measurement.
{"formula": "Ni3RhZn", "space_group": "P2_1/m", "property": "Bader charges", "method": {"name": "r²SCAN, with Bader's analysis of the density", "program": "our DFT code", "known_error": "In our tests on over 100 crystals, our DFT code's and VASP's mean charges of an element differed by 0.01 e in the median, and by about 0.3 e at most, in perchlorates, where our DFT code's match a calculation with all the electrons."}, "notes": ["A Bader charge is not an oxidation state: in a salt it's usually smaller, and in an alloy it also counts how the atoms share the space.", "Our own script averages the atoms' charges, and gives any maximum of the density on a bond between two like atoms of a non-metal or metalloid to those atoms.", "Electrons between the atoms, as in an electride, count as an atom's unless the density has a maximum there.", "The remaining notes are on the crystal's structure and ground state.", "r²SCAN can give a metal moments that are too large, or that the real one lacks, and can choose the wrong order."], "values": {"mean_charges_e": {"Ni": 0.01, "Rh": -0.4, "Zn": 0.36}, "mean_basin_volumes_Å3": {"Ni": 11.0, "Rh": 15.1, "Zn": 10.5}}, "structure": {"cell": {"a": 4.422, "b": 4.176, "c": 6.711, "beta": 109}, "sites": [["Ni", "2e", 0.0373, 0.25, 0.4017], ["Ni", "2e", 0.6398, 0.25, 0.5936], ["Ni", "2e", 0.8393, 0.25, 0.0024], ["Rh", "2e", 0.2336, 0.25, 0.7958], ["Zn", "2e", 0.4267, 0.25, 0.2048]], "relaxed_in": "r²SCAN", "starting_structure": "a calculated one from the Alexandria database"}, "ground_state": {"method": "r²SCAN", "program": "our DFT code", "energy_above_hull_meV_per_atom": 95, "magnetic_order": "ferromagnetic"}, "run_times": {"this_property": ["Our DFT code, r²SCAN single point with Bader charges (10 atoms, 768 k-points, spin-polarised): 81 s on 16 vCPUs (Intel Xeon)."]}}